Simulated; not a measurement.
{"fragment": "Nb(CH3NCH2)", "formula": "NbC2H5N", "face": "NbSi₂(10-12)", "about": "Part of a network of reactions for the thermal atomic layer deposition of NbSi2 on itself. The slab was cut from the crystal at rev-vdW-DF2's lattice (a = 4.810, c = 6.607 Å), and is 7.6 Å thick, with its lowest 52% of atoms held and Si outermost. In rev-vdW-DF2 it had the lowest surface energy, by only 1 to 3%, of 24 endings of 6 low-index faces that aren't polar, each in its smallest cell, at chemical potentials midway between those of the film's equilibria with its two neighbouring solids. In rev-vdW-DF2's tests of this slab with Cl, CO and an adatom, a finer k-mesh than the energies' moved an energy of adsorption by up to 0.006 eV (0.5%), a wider cell (where the site was the same) by 0.01 eV (1.0%), and more held layers by 0.03 eV (2.5%), where the percentages are of those energies' mean size.", "method": "Plane-wave PAW DFT. rev-vdW-DF2 made the structures and vibrations, from starts that learned potentials proposed, and r²SCAN+rVV10, optB88-vdW and RPBE are single points on those structures. optB88-vdW is close kin to rev-vdW-DF2, so their agreement shows little, and RPBE has no dispersion, so it binds large fragments too weakly. A star marks what is adsorbed. Each fragment is alone in its cell on a clean face, where a film that grows is crowded and rough. Energies are electronic, with no zero-point energy unless they say so. The slab is Nb27Si60, with its lowest 45 atoms held, in a cell of 1.53 nm² by 25 Å, with a dipole correction. Its k-mesh is 2×2 shifted for structures and 3×3 shifted for energies, which are extrapolated from a Gaussian smearing of 0.2 eV. Each energy had a search for lower electronic states. rev-vdW-DF2's also tested for a magnet, and the other methods have spin only where it found one. Free molecules and solids were relaxed in rev-vdW-DF2 too, in cells and meshes of their own, and each method has one cutoff for them and the slab. Atoms count as bonded within 1.22 times the sum of their covalent radii plus 0.1 Å, and hollows of different stacking aren't told apart. Wavenumbers are with the slab held still, so by the reduced mass the stretch of a bond to one of its atoms is too low, by up to about half where that atom is much the lighter.", "search": "The learned potential PET-MAD relaxed 112 starts, which were made by docking it at random sites. It then tried 64 changes to the lowest. Another learned potential relaxed 144 more starts. DFT relaxed 5 of the proposed structures.", "known_errors": ["Against 9 binding energies of H, O and small molecules on Ru, Rh and Ir, derived from measurements, the mean absolute error was 0.33 eV (29% of the mean size) in rev-vdW-DF2, 0.49 (43%) in r²SCAN+rVV10, 0.33 (29%) in optB88-vdW and 0.29 (25%) in RPBE. In rev-vdW-DF2, all of them were too strong. RPBE's error is mostly that of NH₃ and two alkanes, which it binds too weakly or not at all. In rev-vdW-DF2, 7 differences between them of over 0.2 eV (0.61 on average) were 25% off, and 100% had the right sign. So rev-vdW-DF2 missed our pass mark (0.2 eV and 25%, with differences under 50% off and 85% right in sign). Trends between faces are barely tested. No measured case had a halogen, a precursor or a large ligand, or was on Mo or a compound.", "In all 26 whole reactions that were checked against tabulated enthalpies (of metal halides, carbonyls and RuO₄), all four methods put the way from the gaseous precursor to the film too far uphill, by a mean 1.6 to 1.9 eV a molecule (47% to 57% of the mean size). Their spread doesn't show this error, and how it's shared among the steps is unknown.", "A random 75 early fragments were searched again, about three times as hard and from another seed. In rev-vdW-DF2 that found a state over 0.1 eV lower (3% of a mean formation energy) in 6 of them, by at most 0.8 eV. The larger ones among them had had about 50 to 65 starts on PET-MAD, where later ones have 112."], "first_starts_that_became_something_else_on_PET-MAD": {"Nb(CH3NCH)* + H*": 1}, "formation_energy_eV": {"reaction": "Nb(solid) + 2 CH4(g) + NH3(g) → Nb(CH3NCH2)* + 3 H2(g)", "rev-vdW-DF2": 1.28, "r²SCAN+rVV10": 1.38, "optB88-vdW": 1.25, "RPBE": 1.94, "range": "0.69 eV, 47% of their mean size (0.13 eV without RPBE)", "signs": "agree"}, "in_rev-vdW-DF2": {"bonded": "Nb to 2 Nb and 5 Si; C to 1 Si", "bonds_to_the_slab_Å": {"Nb1–Si(s)": [2.58, 2.59, 2.66, 2.68, 2.82], "Nb1–Nb(s)": [3.05, 3.31], "C2–Si(s)": [1.95]}, "own_bonds_Å": {"C2–H3": 1.11, "C2–H4": 1.11, "Nb1–N5": 2.0, "C2–N5": 1.47, "N5–C6": 1.45, "C6–H7": 1.1, "C6–H8": 1.1, "C6–H9": 1.11}, "bader_charge_e": 0.09, "bader_charges_e": {"Nb1": 1.08, "C2": -0.29, "H3": 0.02, "H4": 0.02, "N5": -1.11, "C6": 0.35, "H7": 0.01, "H8": 0.01, "H9": 0.01}, "work_function_eV": {"clean": 4.98, "with_it": 4.43}, "d_band_centre_of_the_bonded_atoms_when_clean_eV": 0.64, "largest_move_of_a_slab_atom_Å": 0.25, "poses_and_their_eV_above_it_on_the_structures_mesh": [["Nb to 2 Nb and 5 Si; C to 1 Si", 0.0], ["Nb to 2 Nb and 4 Si; C to 1 Si; N to 1 Nb", 0.02], ["Nb to 2 Nb and 5 Si; C to 1 Si; N to 1 Nb", 0.26], ["Nb to 3 Nb and 5 Si; C to 1 Si; N to 1 Nb", 0.26], ["Nb to 3 Nb and 3 Si; C to 1 Si; N to 1 Nb", 0.6]], "structure_Å": "Nb1 0.00 0.00 0.94; C2 -0.26 -2.64 2.04; H3 0.58 -3.36 2.15; H4 -1.12 -2.99 2.64; N5 0.16 -1.29 2.45; C6 0.80 -1.23 3.75; H7 0.11 -1.54 4.55; H8 1.13 -0.20 3.96; H9 1.69 -1.89 3.78; Si(s) -0.12 0.25 -1.63; Nb(s) -2.47 -0.71 -0.71; Nb(s) 0.65 2.79 -0.72; Si(s) 1.65 -1.35 -0.66; Si(s) -0.81 -2.59 0.17; Si(s) 2.33 0.96 0.02; Si(s) -1.73 1.72 0.08"}, "run_times": ["a search for a fragment's poses with the learned potential PET-MAD (96 atoms): 573 s on 16 vCPUs (AMD EPYC).", "relaxations with a learned potential, and not DFT (96 atoms): 32 s on one shared H100.", "rev-vdW-DF2 relaxation of a slab, 6 runs (87 to 96 atoms): 33 to 420 s each on 16 vCPUs (AMD EPYC, Intel Xeon).", "rev-vdW-DF2 single point on a slab, with a search for lower electronic states, 4 runs (87 to 96 atoms): 16 to 228 s each on 16 vCPUs (AMD EPYC).", "r²SCAN+rVV10 single point on a slab, with a search for lower electronic states, 2 runs (87 to 96 atoms): 89 to 375 s each on 16 vCPUs (AMD EPYC, Intel Xeon).", "optB88-vdW single point on a slab, with a search for lower electronic states, 2 runs (87 to 96 atoms): 48 to 61 s each on 16 vCPUs (AMD EPYC).", "RPBE single point on a slab, with a search for lower electronic states, 2 runs (87 to 96 atoms): 24 to 65 s each on 16 vCPUs (AMD EPYC, Intel Xeon).", "rev-vdW-DF2 force constants of an adsorbate by finite differences in the DFT code, 2 runs (96 atoms): 682 to 981 s each on 16 vCPUs (Intel Xeon)."]}